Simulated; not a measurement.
{"formula": "CdO", "space_group": "F-43m", "property": "second-order optical susceptibility", "method": {"name": "r²SCAN perturbation theory to third order, for the electrons at low frequency with the ions held", "program": "The DFT code, with our own scripts for the figures over directions", "known_error": "The error of these figures isn't known, since our tests against measurement counted no such run."}, "notes": ["The response has local fields but no excitons, and keeps r²SCAN's own gap, which is about 0.1 eV on its k-mesh, though a mesh can miss the band edges.", "A direction in square brackets is a lattice vector's.", "The remaining notes are on the crystal's structure and ground state.", "The gap of an oxide of Zn, Cd, In or tetravalent Sn in r²SCAN is often half the real one."], "caution": "Some of these results are doubtful; see the notes after them.", "values": {"powder_d_pm_per_V": null, "largest_d_with_pump_and_harmonic_polarised_alike_pm_per_V": null}, "structure": {"cell": {"a": 5.072}, "sites": [["Cd", "4a", 0, 0, 0], ["O", "4c", 0.25, 0.25, 0.25]], "relaxed_in": "r²SCAN", "starting_structure": "a calculated one from the Open Quantum Materials Database"}, "ground_state": {"method": "r²SCAN", "program": "dft", "energy_above_hull_meV_per_atom": 93, "magnetic_order": "none"}, "notes_on_the_results": {"notes": ["This run failed a check, so its figures are only in these notes, as calculated, and aren't given as values. In r²SCAN the gap is only 0.06 eV, under our limit of 0.3 eV, below which a response of third order may be far off. In r²SCAN the least direct gap is only 0.06 eV, under our limit of 0.7 eV, below which a response of third order depends strongly on the gap, and may not be converged.", "d = χ⁽²⁾/2 in pm/V, with x, y and z along a, b and c: d₁₄ = −1274, and symmetry gives the rest.", "Kurtz and Perry's root mean square over orientations, as for a powder, is 1077 pm/V. With the pump and its harmonic polarised alike, d reaches 1471 pm/V, along [111].", "The electrons' refractive index at low frequency is 3.363. Miller's ratio, the powder's d over the cube of the mean susceptibility of 10.3, is 0.983 pm/V. The run bounds its own numerical error at 0.04 pm/V in an entry of d.", "The remaining notes are on the crystal's structure and ground state.", "The crystal lies 93 meV per atom above another structure of this formula, a measured one (COD 9006671) in space group Fm-3m."]}, "run_times": {"this_property": ["r²SCAN DFPT Raman tensors and χ⁽²⁾ with their ground state (2 atoms, 7×7×7 k-mesh, 22×22×22 k-mesh for the density and further k-points of its own for the field's response): 53 s on 16 vCPUs (AMD EPYC)."]}}